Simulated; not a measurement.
{"film": "Rh", "face": "Rh(111)", "precursor": "Rh(acac)(cod)", "co_reactants": ["O3", "H2"], "abbreviations": {"Hacac": "acetylacetone (enol), C5H8O2", "acac": "acetylacetonate, C5H7O2", "cod": "1,5-cyclooctadiene, C8H12"}, "about": "A calculated cycle of thermal atomic layer deposition (ALD), in growth on one face of the film itself, so it says nothing of nucleation on another material. Its values are calculated, and use a measurement only where they say so. The precursor and the process may never have been tried, and volatility wasn't calculated. * marks an adsorbed species, (g) a gas and (s) a solid. Formulas show which atoms are joined, and no multiple bonds.", "caveat": "In rev-vdW-DF2's tests of this slab with Cl, CO and an adatom, a finer k-mesh than the energies' moved an energy of adsorption by up to 0.01 eV (0.6%), a wider cell (where the site was the same) by 0.04 eV (2.1%), and more held layers by 0.06 eV (3.0%), where the percentages are of those energies' mean size. The clean slab has no moment in rev-vdW-DF2, but r²SCAN+rVV10 has a magnetic state that is 3 meV an atom lower, which isn't used.", "series": ["Thermal ALD on Rh(111) with O3 and then H2, in which the metal's precursor changes", "Thermal ALD on Rh(111) from Rh(acac)(cod), in which the co-reactant changes", "Thermal ALD from Rh(acac)(cod) and O3 and then H2, in which the film or its face changes"], "conditions": "Rh(acac)(cod) at 10 Pa for 2 s, then O3 at 100 Pa for 10 s, then H2 at 100 Pa for 10 s, each followed by 5 s in vacuum.", "method": {"slab": "The slab was cut from the crystal at rev-vdW-DF2's lattice (a = 3.811 Å), and is 6.6 Å thick, with its lowest 50% of atoms held.", "dft": "Plane-wave PAW DFT in our DFT code. Each adsorbed fragment and each step was calculated alone on a slab about 11 to 14 Å wide. Learned potentials proposed poses and paths, and rev-vdW-DF2 gave the structures and the adsorbates' harmonic vibrations. r²SCAN+rVV10, optB88-vdW and RPBE are single points on those. optB88-vdW is close kin to rev-vdW-DF2, so their agreement shows little. RPBE has no dispersion, and can leave a molecule unbound on those structures, which acts as a false barrier to its landing, so its kinetics means little for bulky precursors.", "network": "The steps were listed by rule: the loss of each ligand, the scissions of small fragments, chosen transfers of H and of ligands, and the ways to volatile products. A step outside that list may be faster. A metal complex or silane that any of our cycles doses is taken only in the pose in which it lands, even where a step makes it on the face. Some have a form that is lower by 0.2 to about 2 eV, so such a step can be far too slow. A larger ligand breaks down only by the one or two routes that a rough search with the learned potential PET-MAD found easiest, and takes H in one order. That choice matters: for one Ru precursor, adding other cycles' carbon fragments cut the growth 7 to 600 times, and the precursor's own deposition thousands of times.", "rates": "Harmonic transition-state theory, on the adsorbates' own modes less a saddle's lowest, with those under 50 cm⁻¹ raised to that, and ideal gases with their full entropy. There's no tunnelling, and equivalent paths count once. Diffusion and a molecule's landing in its adsorbed state are assumed to have no barrier. An atom joins or leaves a solid, with no barrier, as a bare adatom. On a flat face a lone one usually lies well above the solid, so the last ligand may leave more easily at a real step or island. A metal atom can also do so with one of the face's O, as at a kink, and in a further run with one halogen. Either can give etching, which may or may not be real. Where DFT's layers of a compound film's own elements, or of Al or Zn, gather into islands, atoms also pass straight between those and the solids, which can speed etching as well as growth, though a step's values are a lone adatom's. Other atoms first have to leave theirs.", "simulation": "Our own mean-field rate equations, with 15 sites a nm² and nothing fitted to measurements, ran from the clean face for up to 100 cycles. Residues can go on building up for thousands, so even a growth that isn't marked as still changing may later fall, or stop. By-products never return, one with a metal, Si or B but no C or H leaves no faster than its vapour pressure in that functional allows (where it isn't also a reactant, and the calculated solids and 100 Pa of O2 can make it up; RPBE's is often many powers of ten above the others', and can give false etching), and the face keeps its structure. In a cycle, residues stay on top and block the face, and a solid that their chemical potentials favour is only noted. The precursor was also run by itself, on the steps that all its cycles on this face share, and once more with its metal's carbides, nitrides, oxides and phosphides free to grow and one atomic layer of the film within reach. Any carbon of its own can also become graphite, with no barrier, in a third such run, and in no other. In those three its own O, and its N except on a nitride, are crowded as its other fragments are. No other solid has a surface of its own, so the model can miss the growth of an oxide that ends a real window. The cycles ended sooner only where they repeated exactly, or were very slow to integrate. Any others are marked as still changing if their deposit varied by over 5% plus 0.005 atoms a nm² in the last 30, unless they swing. A swing's mean can depend on the time steps. Bare foreign adatoms that are under 1e-20 a site name no solid, unless the face also holds islands of them, or bare carbon chains.", "crowding": "A fragment's binding weakens as in DFT's layers of it, or of one with the same two or more atoms other than H, and steeply beyond the densest, which a small cell can make too sharp for a large ligand. Any other, and NH3, is raised by the layer's spreading pressure times its van der Waals footprint, and if it's volatile by at most its binding. Any attraction in DFT's layers is left out, unless single atoms gather into islands. A gas with a calculated vapour pressure counts as volatile above 1e-4 Pa, a sharp switch that can itself start or stop the growth. Only this cycle's own layers lend their curves, so another cycle on this face may crowd the same fragment differently. A molecule that may lie on top of the layer takes almost no room, so one that evaporates slowly can pile up past a layer. A metal complex's saddle is raised as its reactants are, and any other by the mean of its two sides. There are no hydrogen bonds between unlike species, so NH3 and H2O are hindered too much. In 5678 of our rev-vdW-DF2 calculations of a fragment or a saddle in a layer of another, made after this rule was chosen, the mean rise was 0.52 eV, and 0.80 eV by this rule, whose mean error was 0.50 eV (77% of the rises' mean size). 40% of those layers were of O, CO, Cl or F, and 75% on pure metals. A full layer can jam, since a step's products need their whole size in it, which can give a false lack of growth. Growth can be very sensitive to those sizes: making one residue 7% smaller cut one cycle's a hundredfold, and giving fragments that differ only in H their own sizes, in place of one, moved some onsets by over 200 K, in several functionals alike. The model also assumes that H crowds only H, that bare metal atoms crowd only each other, that a co-reactant's own O, N, halogen, Si, B, Al or Zn species crowd only each other (but for O beside a halide or oxide precursor), and that all the rest crowd each other. In DFT's layers those groups do crowd each other. The assumption stands in for a real layer's defects and for reactions on top of it, so the groups' amounts can add up to more than a real face holds. One further run has a single group. Where a layer was calculated in two cells, and its lone fragment binds more strongly in the wider one than in the narrower, that gain counts as part of the crowding here, also for the fragments that take its curve, and so isn't in the printed steps."}, "checks_against_measurements": ["This model missed our pass mark against published processes (70% of each outcome right, and temperatures within 50 K, better than guessing their median and 75% in order). So did an earlier version, whose cases guided its changes. It ran at its own doses, on flat faces, and is fitted to no case, but wasn't built blind to any. Growth counted, self-limited or not, at any temperature that the paper tried, unless one foreign solid stayed favoured. The figures are rev-vdW-DF2's. Its new cases are too few for a pass. Of 6 processes that grew the metal, it grew it in 3, but all of those are just old cases with one more dose. In 6 that grew an oxide or a nitride, it grew no metal, but nothing else either. For 7 precursors, its temperatures of decomposition were a mean 219 K from the published ones (42% of the absolute temperature; +162 K with its sign), or 120 K (23%; +40 K) if their carbon can become graphite, against 85 K for guessing their median. Many of the published ones are only upper bounds, and one is disputed. On the old cases, which are no test of the changes, it grew the metal in 19 of the 24 that did (RPBE in 4, and rev-vdW-DF2 in 2 if every adsorbate crowds every other), and wrongly in 3 of the 11 that didn't. It was off by 78 K (16%; +58 K) in 18 lowest reported temperatures of growth, against 47 K for guessing, and by 267 K (50%; +255 K) in 8 of decomposition, or 126 K (24%; +37 K) with graphite, against 86 K. Temperatures outside 50 to 650 °C count as those ends, and without graphite 9 of the 15 precursors didn't decompose below 650 °C. Most of the processes that grew the metal burn the ligands of Ru, Rh or Ir, and none confirms the model's growth from a chloride, or of a silicide or an aluminide.", "Against the tabulated enthalpies of 26 whole reactions of 12 precursors (halides, carbonyls and RuO₄), for each molecule of precursor, the mean absolute error was 1.57 eV (47% of the mean size) in rev-vdW-DF2, 1.59 (47%) in r²SCAN+rVV10, 1.94 (57%) in optB88-vdW and 1.76 (52%) in RPBE. Every one was too far uphill in every method, so the methods' spread doesn't show this error. VASP repeated three of them in all but RPBE, and was a further 0.05 to 0.36 eV uphill (2% to 13% of the error). In rev-vdW-DF2, 93 differences between them of over 0.3 eV (5.1 on average) were 15% off, and 95% had the right sign. So rev-vdW-DF2 missed our pass mark (0.5 eV and 15%). For 3 that burn two precursors' ligands, the mean absolute error was 5.53 eV (8.9% of the mean size) in rev-vdW-DF2, 4.46 (7.1%) in r²SCAN+rVV10, 5.67 (9.1%) in optB88-vdW and 4.88 (7.8%) in RPBE. So rev-vdW-DF2 missed our pass mark (the same).", "Against 15 barriers of small molecules on Ru, Rh, Ir and NiAl, derived from measurements (three are those of functionals that match molecular beams, one of them RPBE), the mean absolute error was 0.41 eV (46% of the mean size) in rev-vdW-DF2, 0.50 (55%) in r²SCAN+rVV10, 0.35 (39%) in optB88-vdW and 0.16 (18%) in RPBE. On average rev-vdW-DF2 put the 7 from the gas 0.56 eV (77%) too low, the 5 splittings on the surface 0.29 eV (31%) too low and the 3 recombinations 0.28 eV (22%) too high. In rev-vdW-DF2, 29 differences between them of over 0.2 eV (0.87 on average) were 58% off, and 86% had the right sign. So rev-vdW-DF2 missed our pass mark (0.2 eV and 25%, with differences under 50% off and 85% right in sign). RPBE met it. Trends between faces are barely tested. No measured case had a halogen, a precursor or a large ligand, or was on Mo or a silicide.", "Against 9 binding energies of H, O and small molecules on Ru, Rh and Ir, derived from measurements, the mean absolute error was 0.33 eV (29% of the mean size) in rev-vdW-DF2, 0.49 (43%) in r²SCAN+rVV10, 0.33 (29%) in optB88-vdW and 0.29 (25%) in RPBE. In rev-vdW-DF2, all of them were too strong. RPBE's error is mostly that of NH₃ and two alkanes, which it binds too weakly or not at all. In rev-vdW-DF2, 7 differences between them of over 0.2 eV (0.61 on average) were 25% off, and 100% had the right sign. So rev-vdW-DF2 missed our pass mark (0.2 eV and 25%, with differences under 50% off and 85% right in sign). Trends between faces are barely tested. No measured case had a halogen, a precursor or a large ligand, or was on Mo or a compound."], "this_network": {"fragments": 110, "steps": {"with a saddle": 190, "with an estimated top": 7, "dropped, since a fragment of theirs falls apart by itself": 1, "left out for want of a value": 1}, "layers": 12, "left_out": ["CH2* + O* → CH* + OH*"]}, "how_steps_are_given": "Each functional's list is the reaction energy and the barrier (electronic, in eV), and log10 of the rate constant per second at 200, 300 and 400 °C. All are for the bare face, and count from reactants that lie apart, so crowding changes them. A rate is the constant times each reactant's coverage, and a landing's is for one site at its dose's pressure. The bonds and the prefactor are rev-vdW-DF2's, and the prefactor goes with the electronic barrier at 300 °C. The lists of fastest steps rank only scissions, chosen transfers and desorption, and not additions or most other reverse steps, which may be faster.", "cycle": {"simulation": "rev-vdW-DF2's at 275 °C", "outcome": "self-limited growth", "its last cycle's balance for each Rh atom, to two figures, without traces but with side reactions, which an endless supply of gas can make huge": "Rh(acac)(cod)(g) + 9.8e+06 O3(g) + 2.5 H2(g) → Rh(s) + 11 CO2(g) + 2.1 CO(g) + 1.5e+07 O2(g) + 12 H2O(g)", "route": "One closed route along that cycle's net flows, for one unit of Rh. Others run beside it, so its net reaction needn't be the balance. On balance this route takes up no H2.", "net": {"reaction": "Rh(acac)(cod)(g) + 63/2 O3(g) → Rh(s) + 11 CO2(g) + 2 CO(g) + 63/2 O2(g) + 19/2 H2O(g)", "electronic energy, and free energy at 200, 300 and 400 °C with each gas at 1 bar, in eV": {"rev-vdW-DF2": [-103.97, -118.91, -122.09, -125.19], "r²SCAN+rVV10": [-118.54, -133.49, -136.67, -139.77], "optB88-vdW": [-105.57, -120.51, -123.69, -126.8], "RPBE": [-109.01, -123.95, -127.13, -130.24]}, "agreement": "The functionals agree on the sign at 300 °C, where they differ by up to 14.58 eV, or 11% of its mean size.", "by_other_methods": {"about": "Enthalpy at 298 K, partly from measurement. The gases and the solid's free atoms are in each method, in Gaussians, with rev-vdW-DF2's vibrations. The atoms condense by their elements' measured enthalpies of sublimation (CRC Handbook, 2000), and a compound forms from its elements in rev-vdW-DF2. It has no spin–orbit coupling, whose lowering of a heavy atom would put deposition further downhill. No rate or simulation uses it. Against the tabulated enthalpies of 12 reductions of gaseous halides and oxides by H₂, the mean absolute error was 0.46 eV (20% of the mean size) in ωB97M-V, 0.55 (23%) in ωB97M(2) and 0.35 (15%) in CCSD(T). So ωB97M-V missed our pass mark (0.5 eV and 15%). On the 26 reactions by which the slabs' methods were checked, the mean absolute error was 0.72 eV (21% of the mean size) in ωB97M-V, 0.85 (25%) in ωB97M(2) and 0.32 (9.4%) in CCSD(T). On the 3 that burn ligands, the mean absolute error was 1.68 eV (2.7% of the mean size) in ωB97M-V, 1.68 (2.7%) in ωB97M(2) and 0.32 (2.1%) in CCSD(T) (on the 1 that gave a value). No scored case had Rh or Ir.", "enthalpy_at_25_°C_eV": {"CCSD(T)": -117.05, "ωB97M-V": -126.49, "ωB97M(2)": -125.0}}}, "doses": [{"dose": "Rh(acac)(cod)", "sum": "Rh(acac)(cod)(g) → Rh(s) + CCHCHCHC* + 3/2 CCHCHC* + 2 CO(g) + 13/2 H2(g)", "steps": [{"step": "Rh(acac)(cod)(g) → Rh(acac)(cod)*", "rev-vdW-DF2": [-2.69, 0.0, 3.7, 3.6, 3.6], "r²SCAN+rVV10": [-3.38, 0.0, 3.7, 3.6, 3.6], "optB88-vdW": [-2.74, 0.0, 3.7, 3.6, 3.6], "RPBE": [0.5, 0.5, -8.7, -7.8, -7.1]}, {"step": "Rh(acac)(cod)* → Rh(cod)* + acac*", "rev-vdW-DF2": [0.01, 0.35, 10.0, 10.7, 11.2], "r²SCAN+rVV10": [0.12, 0.48, 8.7, 9.6, 10.3], "optB88-vdW": [0.04, 0.36, 9.9, 10.6, 11.1], "RPBE": [-0.37, 0.08, 12.9, 13.1, 13.1], "bonds_at_the_saddle": "Rh–O 3.06 Å", "log10_prefactor": 13.8}, {"step": "Rh(cod)* → Rh(cyclo[CH2CH2CHCHCH2CHCHCH])* + H*", "rev-vdW-DF2": [0.12, 0.98, 3.3, 4.9, 6.0], "r²SCAN+rVV10": [0.09, 0.9, 4.1, 5.5, 6.6], "optB88-vdW": [0.18, 1.06, 2.4, 4.2, 5.4], "RPBE": [0.2, 1.36, -0.8, 1.5, 3.2], "bonds_at_the_saddle": "C–H 1.18 Å", "log10_prefactor": 13.5}, {"step": "Rh(cyclo[CH2CH2CHCHCH2CHCHCH])* → Rh* + cyclo[CH2CH2CHCHCH2CHCHCH]*", "note": "Its top is the highest of several saddles.", "rev-vdW-DF2": [0.19, 1.14, 1.4, 3.3, 4.5], "r²SCAN+rVV10": [-0.02, 1.01, 2.8, 4.4, 5.5], "optB88-vdW": [0.3, 1.21, 0.6, 2.6, 4.0], "RPBE": [1.02, 1.96, -7.3, -4.0, -1.6], "bonds_at_the_saddle": "Rh–C 2.02 Å", "log10_prefactor": 13.3}, {"step": "cyclo[CH2CH2CHCHCH2CHCHCH]* → cyclo[CH2CHCHCHCH2CHCHCH]* + H*", "rev-vdW-DF2": [-0.43, 0.4, 9.9, 10.5, 10.9], "r²SCAN+rVV10": [-0.5, 0.38, 10.1, 10.6, 11.0], "optB88-vdW": [-0.34, 0.5, 8.9, 9.6, 10.2], "RPBE": [-0.25, 0.55, 8.4, 9.2, 9.8], "bonds_at_the_saddle": "C–H 1.48 Å", "log10_prefactor": 14.0}, {"step": "cyclo[CH2CHCHCHCH2CHCHCH]* → cyclo[CCHCH2CHCHCHCH2CH]* + H*", "rev-vdW-DF2": [0.06, 0.55, 8.6, 9.4, 10.0], "r²SCAN+rVV10": [0.03, 0.55, 8.5, 9.3, 9.9], "optB88-vdW": [0.13, 0.62, 7.8, 8.7, 9.4], "RPBE": [0.11, 0.61, 7.9, 8.8, 9.5], "bonds_at_the_saddle": "C–H 1.62 Å", "log10_prefactor": 14.2}, {"step": "cyclo[CCHCH2CHCHCHCH2CH]* → cyclo[CCCH2CHCHCHCH2CH]* + H*", "rev-vdW-DF2": [-0.12, 0.45, 9.4, 10.1, 10.5], "r²SCAN+rVV10": [-0.14, 0.46, 9.3, 10.0, 10.4], "optB88-vdW": [-0.06, 0.51, 8.8, 9.5, 10.1], "RPBE": [-0.08, 0.5, 8.9, 9.6, 10.1], "bonds_at_the_saddle": "C–H 1.57 Å", "log10_prefactor": 14.0}, {"step": "cyclo[CCCH2CHCHCHCH2CH]* → cyclo[CCCH2CHCHCCH2CH]* + H*", "rev-vdW-DF2": [-0.08, 0.58, 8.2, 9.0, 9.6], "r²SCAN+rVV10": [-0.11, 0.59, 8.0, 8.9, 9.5], "optB88-vdW": [0.08, 0.73, 6.6, 7.7, 8.5], "RPBE": [0.13, 0.79, 6.0, 7.2, 8.1], "bonds_at_the_saddle": "C–H 1.52 Å", "log10_prefactor": 14.1}, {"step": "cyclo[CCCH2CHCHCCH2CH]* → cyclo[CCCH2CHCHCCHCH]* + H*", "rev-vdW-DF2": [-0.29, 0.53, 9.0, 9.7, 10.3], "r²SCAN+rVV10": [-0.36, 0.49, 9.4, 10.1, 10.6], "optB88-vdW": [-0.18, 0.66, 7.6, 8.6, 9.3], "RPBE": [-0.19, 0.64, 7.9, 8.8, 9.5], "bonds_at_the_saddle": "C–H 1.49 Å", "log10_prefactor": 14.4}, {"step": "cyclo[CCCH2CHCHCCHCH]* → cyclo[CCCHCHCCHCHCH]* + H*", "rev-vdW-DF2": [-0.32, 0.69, 7.0, 8.1, 8.8], "r²SCAN+rVV10": [-0.42, 0.64, 7.4, 8.4, 9.2], "optB88-vdW": [-0.28, 0.76, 6.1, 7.4, 8.3], "RPBE": [-0.28, 0.75, 6.2, 7.5, 8.3], "bonds_at_the_saddle": "C–H 1.48 Å", "log10_prefactor": 14.1}, {"step": "cyclo[CCCHCHCCHCHCH]* → CCHCHCHCCHCHC*", "rev-vdW-DF2": [-0.56, 0.98, 3.1, 4.8, 6.1], "r²SCAN+rVV10": [-0.74, 0.96, 3.2, 4.9, 6.2], "optB88-vdW": [-0.52, 1.02, 2.5, 4.4, 5.7], "RPBE": [-0.53, 1.0, 2.8, 4.6, 5.9], "bonds_at_the_saddle": "C–C 1.95 Å", "log10_prefactor": 13.4}, {"step": "acac* → CH3C(O)CHC(CH2)O* + H*", "rev-vdW-DF2": [-0.29, 0.39, 10.5, 11.1, 11.4], "r²SCAN+rVV10": [-0.41, 0.32, 11.2, 11.6, 11.9], "optB88-vdW": [-0.25, 0.46, 9.8, 10.4, 10.9], "RPBE": [-0.26, 0.43, 10.1, 10.7, 11.2], "bonds_at_the_saddle": "C–H 1.42 Å", "log10_prefactor": 14.5}, {"step": "CH3C(O)CHC(CH2)O* → CH2C(O)CHC(CH2)O* + H*", "rev-vdW-DF2": [-0.4, 0.26, 10.7, 10.9, 11.1], "r²SCAN+rVV10": [-0.52, 0.2, 11.3, 11.4, 11.6], "optB88-vdW": [-0.29, 0.39, 9.3, 9.8, 10.2], "RPBE": [-0.12, 0.52, 7.9, 8.7, 9.2], "bonds_at_the_saddle": "C–H 1.44 Å", "log10_prefactor": 13.2}, {"step": "CH2C(O)CHC(CH2)O* → CH2C(O)CHC(CH)O* + H*", "rev-vdW-DF2": [0.54, 1.13, 3.2, 5.1, 6.4], "r²SCAN+rVV10": [0.63, 1.24, 2.0, 4.1, 5.5], "optB88-vdW": [0.62, 1.2, 2.4, 4.4, 5.8], "RPBE": [0.38, 0.99, 4.7, 6.3, 7.4], "bonds_at_the_saddle": "C–H 1.58 Å", "log10_prefactor": 15.0}, {"step": "CH2C(O)CHC(CH)O* → CH2C(O)CHCO* + CH*", "rev-vdW-DF2": [-0.68, 0.52, 7.8, 8.7, 9.4], "r²SCAN+rVV10": [-0.86, 0.52, 7.8, 8.7, 9.4], "optB88-vdW": [-0.59, 0.6, 7.0, 8.1, 8.8], "RPBE": [-0.45, 0.65, 6.4, 7.6, 8.4], "bonds_at_the_saddle": "C–C 1.82 Å", "log10_prefactor": 13.3}, {"step": "CCHCHCHCCHCHC* → CCHCHCHC* + CHCHC*", "rev-vdW-DF2": [0.22, 1.32, 0.3, 2.7, 4.4], "r²SCAN+rVV10": [0.16, 1.37, -0.3, 2.2, 4.0], "optB88-vdW": [0.2, 1.28, 0.7, 3.0, 4.7], "RPBE": [0.06, 1.23, 1.3, 3.5, 5.1], "bonds_at_the_saddle": "C–C 2.01 Å", "log10_prefactor": 14.3}, {"step": "CH2C(O)CHCO* → CH2C(CH)O* + CO*", "rev-vdW-DF2": [-0.26, 0.82, 5.4, 6.9, 7.9], "r²SCAN+rVV10": [-0.28, 0.91, 4.4, 6.1, 7.3], "optB88-vdW": [-0.23, 0.81, 5.5, 7.0, 8.0], "RPBE": [-0.44, 0.6, 7.7, 8.8, 9.6], "bonds_at_the_saddle": "C–C 1.83 Å", "log10_prefactor": 14.1}, {"step": "CH2C(CH)O* → CH2C(C)O* + H*", "rev-vdW-DF2": [-0.1, 0.45, 10.3, 10.9, 11.4], "r²SCAN+rVV10": [-0.17, 0.56, 9.1, 10.0, 10.6], "optB88-vdW": [-0.02, 0.47, 10.1, 10.8, 11.3], "RPBE": [-0.04, 0.23, 12.6, 12.9, 13.1], "bonds_at_the_saddle": "C–H 1.55 Å", "log10_prefactor": 14.9}, {"step": "CH2C(C)O* → CH2CO* + C*", "rev-vdW-DF2": [-0.29, 0.55, 8.4, 9.3, 10.0], "r²SCAN+rVV10": [-0.39, 0.65, 7.3, 8.5, 9.3], "optB88-vdW": [-0.27, 0.54, 8.5, 9.4, 10.1], "RPBE": [-0.27, 0.39, 10.1, 10.8, 11.2], "bonds_at_the_saddle": "C–C 1.99 Å", "log10_prefactor": 14.2}, {"step": "CH2CO* → CHCO* + H*", "rev-vdW-DF2": [-0.17, 0.5, 9.6, 10.3, 10.8], "r²SCAN+rVV10": [-0.14, 0.56, 8.9, 9.7, 10.3], "optB88-vdW": [-0.12, 0.55, 9.0, 9.8, 10.4], "RPBE": [-0.26, 0.4, 10.6, 11.2, 11.6], "bonds_at_the_saddle": "C–H 1.54 Å", "log10_prefactor": 14.7}, {"step": "CHCO* → CO* + CH*", "rev-vdW-DF2": [-1.19, 0.24, 11.0, 11.4, 11.7], "r²SCAN+rVV10": [-1.33, 0.2, 11.4, 11.8, 12.0], "optB88-vdW": [-1.13, 0.32, 10.1, 10.7, 11.0], "RPBE": [-1.11, 0.31, 10.2, 10.8, 11.1], "bonds_at_the_saddle": "C–C 1.59 Å", "log10_prefactor": 13.5}, {"step": "CO* → CO(g)", "times": "2", "rev-vdW-DF2": [2.1, 2.1, -5.7, -1.9, 0.7], "r²SCAN+rVV10": [2.3, 2.3, -7.8, -3.7, -0.8], "optB88-vdW": [2.0, 2.0, -4.6, -1.0, 1.5], "RPBE": [1.58, 1.58, -0.2, 2.7, 4.6], "log10_prefactor": 16.6}, {"step": "2 CH* → C2H2*", "times": "1/2", "rev-vdW-DF2": [0.46, 1.14, 0.6, 2.8, 4.3], "r²SCAN+rVV10": [0.57, 1.21, -0.1, 2.1, 3.7], "optB88-vdW": [0.4, 1.13, 0.7, 2.9, 4.4], "RPBE": [0.4, 1.13, 0.8, 2.9, 4.4], "bonds_at_the_saddle": "C–C 2.31 Å", "log10_prefactor": 12.8}, {"step": "C2H2* → CHC* + H*", "times": "1/2", "rev-vdW-DF2": [0.27, 0.97, 4.6, 6.2, 7.3], "r²SCAN+rVV10": [0.17, 0.93, 5.1, 6.6, 7.7], "optB88-vdW": [0.4, 1.09, 3.3, 5.1, 6.4], "RPBE": [0.39, 1.09, 3.3, 5.1, 6.4], "bonds_at_the_saddle": "C–H 1.61 Å", "log10_prefactor": 14.7}, {"step": "CHC* + CH* → CHCHC*", "times": "1/2", "rev-vdW-DF2": [0.07, 1.21, 0.1, 2.3, 3.9], "r²SCAN+rVV10": [0.16, 1.35, -1.4, 1.2, 2.9], "optB88-vdW": [0.0, 1.17, 0.5, 2.7, 4.2], "RPBE": [0.01, 1.19, 0.3, 2.5, 4.1], "bonds_at_the_saddle": "C–C 2.00 Å", "log10_prefactor": 13.0}, {"step": "CHCHC* + CH* → CHCHCHC*", "times": "1/2", "rev-vdW-DF2": [0.0, 0.92, 3.0, 4.7, 5.9], "r²SCAN+rVV10": [0.09, 1.05, 1.6, 3.6, 5.0], "optB88-vdW": [0.0, 0.94, 2.7, 4.5, 5.7], "RPBE": [0.01, 0.95, 2.7, 4.5, 5.7], "bonds_at_the_saddle": "C–C 1.94 Å", "log10_prefactor": 12.8}, {"step": "CHCHCHC* → CCHCHC* + H*", "times": "1/2", "rev-vdW-DF2": [-0.25, 0.33, 10.8, 11.2, 11.5], "r²SCAN+rVV10": [-0.31, 0.3, 11.0, 11.4, 11.7], "optB88-vdW": [-0.21, 0.38, 10.2, 10.7, 11.1], "RPBE": [-0.23, 0.36, 10.4, 10.9, 11.3], "bonds_at_the_saddle": "C–H 1.57 Å", "log10_prefactor": 14.1}, {"step": "CHCHC* + C* → CCHCHC*", "rev-vdW-DF2": [-0.54, 0.99, 2.3, 4.2, 5.5], "r²SCAN+rVV10": [-0.39, 1.15, 0.7, 2.8, 4.3], "optB88-vdW": [-0.56, 1.0, 2.2, 4.1, 5.4], "RPBE": [-0.59, 0.99, 2.4, 4.2, 5.5], "bonds_at_the_saddle": "C–C 2.08 Å", "log10_prefactor": 12.9}, {"step": "2 H* → H2*, with no saddle by assumption", "times": "13/2", "note": "Many starts of H2* fell apart as they relaxed on the learned potential PET-MAD, so the simulation lets it split and rejoin with no saddle, beside any path that has one. DFT didn't test that.", "reaction_energy_eV": {"rev-vdW-DF2": 0.57, "r²SCAN+rVV10": 0.62, "optB88-vdW": 0.53, "RPBE": 0.53}}, {"step": "H2* → H2(g)", "times": "13/2", "rev-vdW-DF2": [0.47, 0.47, 9.4, 10.2, 10.7], "r²SCAN+rVV10": [0.65, 0.65, 7.4, 8.6, 9.3], "optB88-vdW": [0.39, 0.39, 10.3, 10.9, 11.3], "RPBE": [0.22, 0.22, 12.0, 12.3, 12.6], "log10_prefactor": 14.3}, {"step": "Rh* → Rh(s)", "reaction_energy_eV": {"rev-vdW-DF2": -1.55, "r²SCAN+rVV10": -1.62, "optB88-vdW": -1.47, "RPBE": -1.36}}]}, {"dose": "O3", "sum": "CCHCHCHC* + 3/2 CCHCHC* + 63/2 O3(g) → 11 CO2(g) + 63/2 O2(g) + 3 H2O(g) + 13/2 O*", "steps": [{"step": "O3(g) → O2* + O*", "times": "63/2", "note": "No minimum was found for O3*, whose pieces stand for it.", "rev-vdW-DF2": [-5.22, 0.0, 5.1, 5.0, 5.0], "r²SCAN+rVV10": [-5.83, 0.0, 5.1, 5.0, 5.0], "optB88-vdW": [-5.32, 0.0, 5.1, 5.0, 5.0], "RPBE": [-4.15, 0.0, 5.1, 5.0, 5.0]}, {"step": "CCHCHCHC* + O* → CCHCHCHCO*", "rev-vdW-DF2": [0.28, 1.66, -4.6, -1.5, 0.6], "r²SCAN+rVV10": [0.32, 1.81, -6.2, -2.8, -0.5], "optB88-vdW": [0.32, 1.68, -4.8, -1.7, 0.5], "RPBE": [0.29, 1.7, -5.0, -1.9, 0.4], "bonds_at_the_saddle": "C–O 1.89 Å", "log10_prefactor": 13.1}, {"step": "CCHCHCHCO* → CHCHCHC* + CO*", "rev-vdW-DF2": [-0.66, 0.7, 6.7, 8.0, 8.8], "r²SCAN+rVV10": [-0.68, 0.77, 6.0, 7.3, 8.3], "optB88-vdW": [-0.6, 0.71, 6.6, 7.9, 8.8], "RPBE": [-0.77, 0.53, 8.6, 9.5, 10.1], "bonds_at_the_saddle": "C–C 1.82 Å", "log10_prefactor": 14.1}, {"step": "CHCHCHC* → CCHCHC* + H*", "values": "as above"}, {"step": "CCHCHC* + O* → CCHCHCO*", "times": "5/2", "rev-vdW-DF2": [0.0, 1.73, -4.7, -1.5, 0.8], "r²SCAN+rVV10": [0.07, 1.94, -6.9, -3.3, -0.8], "optB88-vdW": [-0.02, 1.65, -3.8, -0.8, 1.4], "RPBE": [-0.1, 1.61, -3.4, -0.4, 1.7], "bonds_at_the_saddle": "C–O 1.89 Å", "log10_prefactor": 13.8}, {"step": "CCHCHCO* → CHCHC* + CO*", "times": "5/2", "rev-vdW-DF2": [-0.43, 0.87, 4.9, 6.5, 7.6], "r²SCAN+rVV10": [-0.47, 0.92, 4.3, 6.0, 7.2], "optB88-vdW": [-0.42, 0.87, 4.9, 6.5, 7.6], "RPBE": [-0.56, 0.68, 6.9, 8.1, 9.0], "bonds_at_the_saddle": "C–C 1.80 Å", "log10_prefactor": 14.1}, {"step": "CHCHC* → CCHC* + H*", "times": "5/2", "rev-vdW-DF2": [0.23, 0.75, 6.4, 7.6, 8.4], "r²SCAN+rVV10": [0.19, 0.75, 6.4, 7.6, 8.4], "optB88-vdW": [0.32, 0.84, 5.5, 6.8, 7.8], "RPBE": [0.29, 0.81, 5.8, 7.1, 8.0], "bonds_at_the_saddle": "C–H 1.63 Å", "log10_prefactor": 14.2}, {"step": "CCHC* → CHC* + C*", "times": "5/2", "rev-vdW-DF2": [-0.02, 1.13, 2.1, 4.2, 5.6], "r²SCAN+rVV10": [-0.18, 1.13, 2.2, 4.2, 5.6], "optB88-vdW": [0.04, 1.13, 2.2, 4.2, 5.6], "RPBE": [0.07, 1.18, 1.6, 3.7, 5.2], "bonds_at_the_saddle": "C–C 2.15 Å", "log10_prefactor": 14.1}, {"step": "CHC* + O* → CHCO*", "times": "5/2", "rev-vdW-DF2": [-0.22, 1.61, -4.2, -1.2, 0.9], "r²SCAN+rVV10": [-0.03, 1.78, -6.0, -2.7, -0.3], "optB88-vdW": [-0.32, 1.57, -3.7, -0.8, 1.3], "RPBE": [-0.56, 1.57, -3.8, -0.9, 1.2], "bonds_at_the_saddle": "C–O 1.90 Å", "log10_prefactor": 13.0}, {"step": "CHCO* → CO* + CH*", "times": "5/2", "values": "as above"}, {"step": "O2* → O2(g)", "times": "63/2", "rev-vdW-DF2": [1.7, 1.7, -1.0, 2.1, 4.2], "r²SCAN+rVV10": [1.71, 1.71, -1.1, 2.0, 4.1], "optB88-vdW": [1.73, 1.73, -1.3, 1.8, 3.9], "RPBE": [0.92, 0.92, 7.3, 8.9, 10.0], "log10_prefactor": 17.0}, {"step": "CH* + O* → HCO*", "times": "5/2", "rev-vdW-DF2": [0.4, 1.68, -4.6, -1.5, 0.7], "r²SCAN+rVV10": [0.52, 1.84, -6.3, -2.9, -0.4], "optB88-vdW": [0.36, 1.69, -4.6, -1.5, 0.7], "RPBE": [0.28, 1.66, -4.4, -1.3, 0.9], "bonds_at_the_saddle": "C–O 1.81 Å", "log10_prefactor": 13.3}, {"step": "HCO* → CO* + H*", "times": "5/2", "rev-vdW-DF2": [-1.08, 0.34, 10.3, 10.8, 11.2], "r²SCAN+rVV10": [-1.15, 0.31, 10.7, 11.2, 11.5], "optB88-vdW": [-1.01, 0.39, 9.8, 10.4, 10.9], "RPBE": [-1.15, 0.35, 10.2, 10.8, 11.2], "bonds_at_the_saddle": "C–H 1.19 Å", "log10_prefactor": 13.9}, {"step": "C* + O* → CO*", "times": "5/2", "rev-vdW-DF2": [-0.96, 1.84, -6.1, -2.7, -0.3], "r²SCAN+rVV10": [-0.79, 2.03, -8.2, -4.4, -1.8], "optB88-vdW": [-1.0, 1.84, -6.1, -2.7, -0.3], "RPBE": [-1.24, 1.8, -5.7, -2.4, 0.0], "bonds_at_the_saddle": "C–O 1.86 Å", "log10_prefactor": 13.5}, {"step": "CO* + O* → CO2*", "times": "11", "rev-vdW-DF2": [0.95, 1.43, -2.1, 0.6, 2.5], "r²SCAN+rVV10": [1.12, 1.54, -3.2, -0.3, 1.7], "optB88-vdW": [0.86, 1.39, -1.6, 1.0, 2.9], "RPBE": [0.38, 1.36, -1.2, 1.3, 3.1], "bonds_at_the_saddle": "O–C 1.78 Å", "log10_prefactor": 13.2}, {"step": "CO2* → CO2(g)", "times": "11", "rev-vdW-DF2": [0.17, 0.17, 12.3, 12.4, 12.5], "r²SCAN+rVV10": [0.27, 0.27, 11.3, 11.6, 11.8], "optB88-vdW": [0.23, 0.23, 11.7, 11.9, 12.1], "RPBE": [-0.11, 0.0, 13.0, 13.1, 13.1], "log10_prefactor": 14.0}, {"step": "H* + O* → OH*", "times": "3", "rev-vdW-DF2": [0.29, 1.29, 0.6, 2.9, 4.5], "r²SCAN+rVV10": [0.29, 1.4, -0.6, 1.9, 3.7], "optB88-vdW": [0.25, 1.3, 0.4, 2.8, 4.4], "RPBE": [0.3, 1.27, 0.8, 3.1, 4.7], "bonds_at_the_saddle": "O–H 1.36 Å", "log10_prefactor": 14.2}, {"step": "OH* + H* → H2O*", "times": "3", "rev-vdW-DF2": [0.03, 0.95, 4.0, 5.8, 7.0], "r²SCAN+rVV10": [0.17, 1.14, 2.0, 4.1, 5.5], "optB88-vdW": [-0.01, 0.94, 4.1, 5.8, 7.0], "RPBE": [-0.24, 0.77, 5.9, 7.3, 8.3], "bonds_at_the_saddle": "O–H 1.53 Å", "log10_prefactor": 14.1}, {"step": "H2O* → H2O(g)", "times": "3", "rev-vdW-DF2": [0.5, 0.5, 10.1, 10.8, 11.3], "r²SCAN+rVV10": [0.64, 0.64, 8.6, 9.6, 10.2], "optB88-vdW": [0.51, 0.51, 10.0, 10.7, 11.2], "RPBE": [0.08, 0.08, 13.0, 13.1, 13.1], "log10_prefactor": 15.2}]}, {"dose": "H2", "sum": "13/2 H2(g) + 13/2 O* → 13/2 H2O(g)", "steps": [{"step": "H2(g) → H2*", "times": "13/2", "rev-vdW-DF2": [-0.47, 0.0, 5.8, 5.7, 5.7], "r²SCAN+rVV10": [-0.65, 0.0, 5.8, 5.7, 5.7], "optB88-vdW": [-0.39, 0.0, 5.8, 5.7, 5.7], "RPBE": [-0.22, 0.0, 5.8, 5.7, 5.7]}, {"step": "H2* → 2 H*", "times": "13/2", "rev-vdW-DF2": [-0.57, 0.02, 13.0, 13.1, 13.1], "r²SCAN+rVV10": [-0.62, 0.01, 13.0, 13.1, 13.1], "optB88-vdW": [-0.53, 0.04, 13.0, 13.1, 13.1], "RPBE": [-0.53, 0.03, 13.0, 13.1, 13.1], "bonds_at_the_saddle": "H–H 1.17 Å", "log10_prefactor": 13.3}, {"step": "H* + O* → OH*", "times": "13", "values": "as above"}, {"step": "2 OH* → H2O* + O*", "times": "13/2", "rev-vdW-DF2": [-0.26, 0.11, 12.1, 12.2, 12.2], "r²SCAN+rVV10": [-0.11, 0.26, 10.5, 10.9, 11.1], "optB88-vdW": [-0.26, 0.11, 12.1, 12.2, 12.2], "RPBE": [-0.53, 0.0, 13.0, 13.1, 13.1], "bonds_at_the_saddle": "O–H 1.32 Å, H–O 1.14 Å", "log10_prefactor": 13.2}, {"step": "H2O* → H2O(g)", "times": "13/2", "values": "as above"}]}]}, "competing_reactions": {"fastest_steps_of_each_reactant_and_ligand": {"Rh(acac)(cod)*": [{"step": "Rh(acac)(cod)* → Rh(cod)* + acac*", "values": "as above"}, {"step": "Rh(acac)(cod)* → Rh(CH3C(O)CHC(CH2)O)(cod)* + H*", "rev-vdW-DF2": [-0.3, 0.44, 9.5, 10.1, 10.5], "r²SCAN+rVV10": [-0.43, 0.38, 10.1, 10.6, 11.0], "optB88-vdW": [-0.22, 0.55, 8.4, 9.2, 9.8], "RPBE": [-0.17, 0.55, 8.3, 9.1, 9.7], "bonds_at_the_saddle": "C–H 1.40 Å", "log10_prefactor": 14.0}, {"step": "Rh(acac)(cod)* → Rh(cyclo[CH2CH2CHCHCH2CHCHCH])(acac)* + H*", "rev-vdW-DF2": [-0.28, 0.74, 6.5, 7.6, 8.4], "r²SCAN+rVV10": [-0.43, 0.71, 6.8, 7.8, 8.6], "optB88-vdW": [-0.13, 0.89, 4.9, 6.2, 7.2], "RPBE": [0.23, 1.06, 3.1, 4.8, 6.0], "bonds_at_the_saddle": "C–H 1.54 Å", "log10_prefactor": 14.1}, {"step": "Rh(acac)(cod)* → Rh(acac)(cod)(g)", "rev-vdW-DF2": [2.69, 2.69, -8.6, -3.6, -0.1], "r²SCAN+rVV10": [3.38, 3.38, -16.0, -9.6, -5.2], "optB88-vdW": [2.74, 2.74, -9.2, -4.1, -0.5], "RPBE": [-0.5, 0.0, 13.0, 13.1, 13.1], "log10_prefactor": 20.0}], "H2*": [{"step": "H2* → 2 H*", "values": "as above"}, {"step": "H2* → H2(g)", "values": "as above"}], "acac*": [{"step": "acac* → CH3C(O)CHC(CH2)O* + H*", "values": "as above"}, {"step": "acac* + O* → CH3C(O)CHC(CH2)O* + OH*", "rev-vdW-DF2": [0.0, 1.11, 3.2, 5.0, 6.3], "r²SCAN+rVV10": [-0.12, 1.1, 3.3, 5.1, 6.4], "optB88-vdW": [0.01, 1.17, 2.5, 4.4, 5.8], "RPBE": [0.04, 1.17, 2.6, 4.5, 5.9], "bonds_at_the_saddle": "C–H 1.43 Å, H–O 1.35 Å", "log10_prefactor": 14.8}], "cod*": [{"step": "cod* → cyclo[CH2CH2CHCHCH2CHCHCH]* + H*", "rev-vdW-DF2": [-0.63, 0.23, 11.5, 11.7, 11.9], "r²SCAN+rVV10": [-0.7, 0.22, 11.5, 11.7, 11.9], "optB88-vdW": [-0.54, 0.31, 10.6, 11.0, 11.3], "RPBE": [-0.46, 0.35, 10.1, 10.6, 11.0], "bonds_at_the_saddle": "C–H 1.33 Å", "log10_prefactor": 13.7}, {"step": "cod* + O* → cyclo[CH2CH2CHCHCH2CHCHCH]* + OH*", "rev-vdW-DF2": [-0.34, 1.02, 3.6, 5.3, 6.5], "r²SCAN+rVV10": [-0.41, 1.09, 2.9, 4.7, 6.0], "optB88-vdW": [-0.29, 1.12, 2.6, 4.4, 5.8], "RPBE": [-0.16, 1.18, 1.9, 3.9, 5.3], "bonds_at_the_saddle": "C–H 1.42 Å, H–O 1.44 Å", "log10_prefactor": 14.3}, {"step": "cod* → cod(g)", "rev-vdW-DF2": [2.06, 2.06, -3.5, 0.4, 3.1], "r²SCAN+rVV10": [2.57, 2.57, -9.0, -4.1, -0.8], "optB88-vdW": [1.95, 1.95, -2.3, 1.3, 3.9], "RPBE": [-0.06, 0.0, 13.0, 13.1, 13.1], "log10_prefactor": 18.5}]}, "the_precursor_alone": {"about": "One dose and purge of the precursor on the clean face at 400 °C, in rev-vdW-DF2's simulation.", "gases_given_off_less_taken_up_per_nm2": {"H2(g)": 11, "CO(g)": 3.3, "Rh(acac)(cod)(g)": -1.7}, "left_on_each_nm2": {"CCHCHC*": 2.9, "CCHCHCHC*": 1.4}, "one_of_its_routes": "Rh(acac)(cod)(g) → Rh(s) + CCHCHCHC* + 3/2 CCHCHC* + 2 CO(g) + 13/2 H2(g)", "steps": [{"step": "Rh(acac)(cod)(g) → Rh(acac)(cod)*", "values": "as above"}, {"step": "Rh(acac)(cod)* → Rh(cod)* + acac*", "values": "as above"}, {"step": "Rh(cod)* → Rh(cyclo[CH2CH2CHCHCH2CHCHCH])* + H*", "values": "as above"}, {"step": "Rh(cyclo[CH2CH2CHCHCH2CHCHCH])* → Rh* + cyclo[CH2CH2CHCHCH2CHCHCH]*", "values": "as above"}, {"step": "cyclo[CH2CH2CHCHCH2CHCHCH]* → cyclo[CH2CHCHCHCH2CHCHCH]* + H*", "values": "as above"}, {"step": "cyclo[CH2CHCHCHCH2CHCHCH]* → cyclo[CCHCH2CHCHCHCH2CH]* + H*", "values": "as above"}, {"step": "cyclo[CCHCH2CHCHCHCH2CH]* → cyclo[CCCH2CHCHCHCH2CH]* + H*", "values": "as above"}, {"step": "cyclo[CCCH2CHCHCHCH2CH]* → cyclo[CCCH2CHCHCCH2CH]* + H*", "values": "as above"}, {"step": "cyclo[CCCH2CHCHCCH2CH]* → cyclo[CCCH2CHCHCCHCH]* + H*", "values": "as above"}, {"step": "cyclo[CCCH2CHCHCCHCH]* → cyclo[CCCHCHCCHCHCH]* + H*", "values": "as above"}, {"step": "cyclo[CCCHCHCCHCHCH]* → CCHCHCHCCHCHC*", "values": "as above"}, {"step": "acac* → CH3C(O)CHC(CH2)O* + H*", "values": "as above"}, {"step": "CH3C(O)CHC(CH2)O* → CH2C(O)CHC(CH2)O* + H*", "values": "as above"}, {"step": "CH2C(O)CHC(CH2)O* → CH2C(O)CHC(CH)O* + H*", "values": "as above"}, {"step": "CH2C(O)CHC(CH)O* → CH2C(O)CHCO* + CH*", "values": "as above"}, {"step": "CCHCHCHCCHCHC* → CCHCHCHC* + CHCHC*", "values": "as above"}, {"step": "CH2C(O)CHCO* → CH2C(CH)O* + CO*", "values": "as above"}, {"step": "CH2C(CH)O* → CH2C(C)O* + H*", "values": "as above"}, {"step": "CH2C(C)O* → CH2CO* + C*", "values": "as above"}, {"step": "CH2CO* → CHCO* + H*", "values": "as above"}, {"step": "CHCO* → CO* + CH*", "values": "as above"}, {"step": "CO* → CO(g)", "times": "2", "values": "as above"}, {"step": "2 CH* → C2H2*", "times": "1/2", "values": "as above"}, {"step": "C2H2* → CHC* + H*", "times": "1/2", "values": "as above"}, {"step": "CHC* + CH* → CHCHC*", "times": "1/2", "values": "as above"}, {"step": "CHCHC* + CH* → CHCHCHC*", "times": "1/2", "values": "as above"}, {"step": "CHCHCHC* → CCHCHC* + H*", "times": "1/2", "values": "as above"}, {"step": "CHCHC* + C* → CCHCHC*", "values": "as above"}, {"step": "2 H* → H2*, with no saddle by assumption", "times": "13/2", "values": "as above"}, {"step": "H2* → H2(g)", "times": "13/2", "values": "as above"}, {"step": "Rh* → Rh(s)", "values": "as above"}]}, "by_thermodynamics": {"about": "Each reactant's most favourable overall reaction by itself or with the film, whatever its rate, among the calculated solids and this network's gases, by rev-vdW-DF2's free energy at 300 °C.", "Rh(acac)(cod)": {"reaction": "Rh(acac)(cod)(g) → Rh(s) + 29/4 C(s) + CO2(g) + 19/4 CH4(g)", "electronic energy, and free energy at 200, 300 and 400 °C with each gas at 1 bar, in eV": {"rev-vdW-DF2": [-4.42, -7.87, -8.51, -9.13], "r²SCAN+rVV10": [-4.42, -7.87, -8.51, -9.14], "optB88-vdW": [-4.48, -7.93, -8.57, -9.19], "RPBE": [-4.36, -7.81, -8.45, -9.07]}, "agreement": "The functionals agree on the sign at 300 °C, where they differ by up to 0.12 eV, or 1% of its mean size."}, "O3": {"reaction": "3/2 Rh(s) + O3(g) → 3/2 RhO2(s)", "electronic energy, and free energy at 200, 300 and 400 °C with each gas at 1 bar, in eV": {"rev-vdW-DF2": [-5.55, -4.43, -4.21, -3.99], "r²SCAN+rVV10": [-6.35, -5.22, -5.01, -4.79], "optB88-vdW": [-5.94, -4.82, -4.6, -4.38], "RPBE": [-4.22, -3.1, -2.88, -2.67]}, "agreement": "The functionals agree on the sign at 300 °C, where they differ by up to 2.13 eV, or 51% of its mean size."}, "H2": "none"}, "decomposition_in_the_gas": {"method": "Single points in Gaussian bases in our DFT code, on PBE0-D3(BJ) structures, for the single steps that a search with the learned potential OrbMol-v2 found likeliest. Saddles have transition-state theory's rates, and bonds that break without one a ceiling, from rejoining at every collision. The rates are for 10 Pa of the vapour in 100 Pa of N2, and are forward ones alone, so less is lost where the products rejoin. Surfaces, chains and routes of several steps aren't counted, and can be far faster. Against 5 measured rates of silanes' and aluminium alkyls' eliminations at high pressure, the rates were off by a mean factor of 18.1 in ωB97M-V, 19.8 in PBE0-D3(BJ) and 86.0 in r²SCAN-D4. As free-energy barriers, in ωB97M-V, 8 differences between them of over 0.2 eV (0.68 on average) were 29% off, and 100% had the right sign. So ωB97M-V missed our pass mark (tenfold, with differences under 50% off and 85% right in sign). No transition metal's rate was checked, nor the slowing at low pressure. These rates aren't in the simulation.", "Rh(acac)(cod)": {"fastest_at_400_°C": "Rh(acac)(cod) → Rh(CH3)(cod) + CH3C(O)CHCO", "doubts": ["A cyclic diene can pass its hydrogens to the metal and on to another ligand, or lose them as H2, in several steps, which the total lacks."], "log10 of a ceiling on the calculated channels' forward rate per second at 200, 300 and 400 °C": {"ωB97M-V": [-12.1, -6.2, -2.0], "PBE0-D3(BJ)": [-12.2, -6.2, -2.1], "r²SCAN-D4": [-12.0, -6.1, -1.9], "ωB97M(2)": [-13.1, -7.0, -2.7], "CCSD(T)": [-12.6, -6.6, -2.4]}}, "O3": {"fastest_at_400_°C": "O3 → O2 + O", "log10 of a ceiling on the calculated channels' forward rate per second at 200, 300 and 400 °C": {"ωB97M-V": [0.5, 1.8, 2.7], "PBE0-D3(BJ)": [0.5, 1.8, 2.7], "r²SCAN-D4": [-1.4, 0.2, 1.4], "ωB97M(2)": [0.3, 1.6, 2.5], "CCSD(T)": [-1.6, 0.1, 1.3]}}, "H2": {"fastest_at_400_°C": "H2 → 2 H", "log10 of a ceiling on the calculated channels' forward rate per second at 200, 300 and 400 °C": {"ωB97M-V": [-39.8, -31.6, -25.8], "PBE0-D3(BJ)": [-38.0, -30.1, -24.5], "r²SCAN-D4": [-39.4, -31.3, -25.6], "ωB97M(2)": [-39.8, -31.6, -25.8], "CCSD(T)": [-40.2, -31.9, -26.1]}}}}, "simulated_growth": {"about": "Simulated every 25 °C. Growth is the metal's atoms a nm² in the last cycle, and counts from 0.15. It's unlimited, as in chemical vapour deposition, if it's over 30 or if a dose of the precursor by itself still deposits over a quarter as much after 200 to 1,900 s of it, on the shared steps, which lack any traps or routes that this cycle's add. That deposit may then still be changing, by tenfold or more. What one reactant deposits otherwise is named at about that share, and etching is a net loss of the metal. Such rates assume an endless supply of gas. Self-limited growth needn't be saturated, since the cycle may clear the residues that stop a reactant by itself. A window is where growth is self-limited, the metal's share of the deposit is within 9 at.% of the film's, the precursor doesn't go on depositing with its residues, and no foreign solid is named. One is named only if it's favoured at the end of every dose (in unlimited growth, of the precursor's), among the elements and the incomplete set of compounds, nearly all binary, that were calculated. The face also has to hold over one atom a nm² of each of its foreign elements, even if only in whole ligands, so a solid may be favoured within a window too. Of several, the one that gains most for each of its atoms is named, though another may be more stable. Where the cycles swing, and no solid passes that test in all of them, one that passes it in over half of them is named. Wherever growth passed those tests as self-limited, up to five cycles were also run with the precursor's dose 100 times as long, and likewise with that of any co-reactant with Al or Zn. The precursor's part of a deposit is its metal, and that co-reactant's is all the rest. Unless that part was then under 4.5 atoms a nm², or under 7.5 times the usual growth, whole runs followed with the dose 10 and 100 times as long, and one that swings gives its mean. A rise from one length to the next is steep if each usual dose's length adds over 0.15 atoms a nm², and over a quarter of the usual growth. Growth doesn't count as self-limited where that part passes 45 atoms a nm² (80 for the precursor on a metal, with a co-reactant of Si or B, or with one of Al or Zn where the precursor alone deposits under 0.15) with or after a steep rise, even if it then levels off. Where the hundredfold dose gave under 45, but over 13.5 and over 22.5 times the usual growth, a dose 1,000 times as long was run too, which counts only if its own rise is steep. All those runs start from the clean face, which a longer dose can poison sooner, so a rise can be missed. The amounts are given up to 400 °C, and not for the further runs. All four functionals put every checked deposition from a halide, a carbonyl or RuO4 too far uphill, by about half of its enthalpy's mean size, so a lack of growth, or etching, may be false even where they agree.", "doubt": "The precursor's carbon has no sink in the model's main runs, so any that stays shuts the face, and limits the growth by assumption. A lack of deposition by the precursor alone, or a window's upper end, is therefore no sign that it's stable. In the other limit, if its carbon can also become graphite with no barrier, which may be too easy, the precursor alone first goes on depositing at 375 °C in rev-vdW-DF2. Only bare C atoms and chains become graphite, so any other fragments can jam the face, and delay that by over 100 K. At 125 °C in r²SCAN+rVV10; 125 °C in optB88-vdW the cycles don't settle, but swing, and their mean is given. Such swings need the model's uniform layer, and may not be real.", "rev-vdW-DF2": {"outcomes": {"50 °C": "no growth of Rh, with solid C favoured", "75 to 125 °C": "no growth of Rh", "150 to 650 °C": "self-limited growth"}, "°C": [100, 150, 200, 250, 300, 350, 400], "Rh in a cycle": [0, 0.99, 1.7, 1.7, 1.7, 1.7, 1.7], "Rh from the precursor alone, with no sink for its carbon": [0, 0, 0, 0, 0, 0, 0], "Rh from the precursor alone, if its residues can form solids, and its carbon graphite, with no barrier": [0, 0, 0, 0, 0, 0, 2.6], "C left in broken ligands by its first dose": [12, 18, 19, 18, 18, 18, 18], "at_125_°C_where_the_cycles_give_no_growth": {"left_on_each_nm2": {"CCHC*": 4.8, "O*": 1.4, "CHCHC*": 0.52, "H*": 0.084}, "most_limiting_step": "CHCHC* → CHC* + CH*, in the dose and purge of H2. Its barrier on the bare face is 1.14 eV. Made ten times faster both ways, it raises the growth a few cycles later from 0.00023 to 0.0025, the most of 54 tried that pile up no residue. Over the last 20 of 200 more cycles the mean growth is 0.42 with that haste, and 0.00024 without."}}, "r²SCAN+rVV10": {"outcomes": {"50 °C": "no growth of Rh, with solid Rh2O3 favoured", "75 to 100 °C": "no growth of Rh", "125 to 650 °C": "self-limited growth"}, "°C": [100, 150, 200, 250, 300, 350, 400], "Rh in a cycle": [0.0053, 0.81, 1.5, 1.7, 1.7, 1.7, 1.7], "Rh from the precursor alone, with no sink for its carbon": [0, 0, 0, 0, 0, 0, 0], "Rh from the precursor alone, if its residues can form solids, and its carbon graphite, with no barrier": [0.0059, 0, 0, 0, 0, 0, 2.4], "where_the_layer_swings_from_cycle_to_cycle_so_that_the_last_ones'_mean_is_given": "125 °C", "C left in broken ligands by its first dose": [17, 18, 18, 18, 18, 18, 18], "at_100_°C_where_the_cycles_give_no_growth": {"left_on_each_nm2": {"H*": 7.8, "O*": 4.9, "CHCHC*": 3.2, "CCHC*": 0.61}, "most_limiting_step": "None was confirmed. Making Rh(cyclo[CH2CH2CHCHCH2CHCHCH])* → Rh* + cyclo[CH2CH2CHCHCH2CHCHCH]* ten times faster both ways raises the growth a few cycles later from 0.0049 to 0.028, the most of 27 tried that pile up no residue, but that gain fades. Over the last 20 of 200 more cycles the mean growth is 5e-07 with that haste, and 0.0011 without. No other step was followed so long."}}, "optB88-vdW": {"outcomes": {"50 to 75 °C": "no growth of Rh, with solid C favoured", "100 °C": "no growth of Rh", "125 to 650 °C": "self-limited growth"}, "°C": [100, 150, 200, 250, 300, 350, 400], "Rh in a cycle": [0.013, 1.0, 2.0, 1.9, 1.9, 1.8, 1.7], "Rh from the precursor alone, with no sink for its carbon": [0.018, 0, 0, 0, 0, 0, 0], "Rh from the precursor alone, if its residues can form solids, and its carbon graphite, with no barrier": [0.021, 0, 0, 0, 0, 0, 0], "where_the_layer_swings_from_cycle_to_cycle_so_that_the_last_ones'_mean_is_given": "125 °C", "C left in broken ligands by its first dose": [14, 17, 22, 21, 20, 20, 19], "at_100_°C_where_the_cycles_give_no_growth": {"left_on_each_nm2": {"O*": 4.0, "RhO(cod)*": 0.94, "CCHCHCHCCHCHC*": 0.93, "CCHC*": 0.83}, "most_limiting_step": "None was confirmed. Making Rh(cyclo[CH2CH2CHCHCH2CHCHCH])* → Rh* + cyclo[CH2CH2CHCHCH2CHCHCH]* ten times faster both ways raises the growth a few cycles later from 0.013 to 0.076, the most of 41 tried that pile up no residue, but that gain fades. Over the last 20 of 200 more cycles the mean growth is about 0 with that haste, and 5.9e-05 without. No other step was followed so long."}}, "RPBE": {"outcomes": {"50 to 425 °C": "no growth of Rh", "450 to 650 °C": "etching"}, "°C": [100, 150, 200, 250, 300, 350, 400], "Rh in a cycle": [0, 0, 0, 0, 0, -0.027, -0.13], "Rh from the precursor alone, with no sink for its carbon": [0, 0, 0, 0, 0, 0, 0], "Rh from the precursor alone, if its residues can form solids, and its carbon graphite, with no barrier": [0, 0, 0, 0, 0, 0, 0], "C left in broken ligands by its first dose": [0, 0, 0, 0, 0, 0, 0], "at_400_°C_where_the_cycles_give_no_growth": {"left_on_each_nm2": {}}}, "rev-vdW-DF2, if every adsorbate crowds every other": {"50 to 250 °C": "no growth of Rh, with solid RhO2 favoured", "275 °C": "no growth of Rh, with solid C favoured", "300 to 325 °C": "self-limited growth", "350 °C": "self-limited growth, with solid C favoured", "375 to 650 °C": "self-limited growth"}}, "one_simulated_cycle": {"about": "Cycle 3 of rev-vdW-DF2's simulation at 275 °C, on each nm². Only the largest amounts are given.", "doses": [{"dose": "Rh(acac)(cod)", "gases_given_off_less_taken_up": {"H2(g)": 11, "CO(g)": 3.3, "Rh(acac)(cod)(g)": -1.7}, "left_after_its_purge": {"CCHCHC*": 2.7, "CCHCHCHC*": 1.5}}, {"dose": "O3", "gases_given_off_less_taken_up": {"O2(g)": 24000000, "O3(g)": -16000000, "CO2(g)": 18, "H2O(g)": 4.7, "H2(g)": 0.28, "CO(g)": 0.17}, "left_after_its_purge": {"O*": 15}}, {"dose": "H2", "gases_given_off_less_taken_up": {"H2(g)": -15, "H2O(g)": 15}, "left_after_its_purge": {}}]}, "simulated_window_up_to_400_°C": {"rev-vdW-DF2": "150 to 400 °C", "r²SCAN+rVV10": "125 to 400 °C", "optB88-vdW": "125 to 400 °C", "RPBE": "none", "agreement": "The functionals disagree on whether there is one.", "rev-vdW-DF2, if every adsorbate crowds every other": "300 to 325 and 375 to 400 °C", "rev-vdW-DF2, if the steps whose tops weren't found have no barrier": "150 to 400 °C", "what the precursor's own deposition leaves of each window if its carbon can also become graphite with no barrier": {"rev-vdW-DF2": "150 to 350 °C", "r²SCAN+rVV10": "125 to 375 °C", "optB88-vdW": "125 to 400 °C"}, "caveat": "Within rev-vdW-DF2's window, a long dose of the precursor by itself favours solid C. It might go on decomposing on that solid, which the model can't show, so a real window may end far lower.", "solids_within_a_cycle": "At 275 °C rev-vdW-DF2 favours solid C after Rh(acac)(cod), by 0.79 eV an atom; and RhO2 after O3, by 1.21 eV an atom. The model keeps such atoms on top, for another dose to remove, so a real film may be less pure, or that solid."}}